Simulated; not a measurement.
{"formula": "CaAcInBr6", "space_group": "P-31c", "property": "electric field gradients and quadrupole couplings", "method": {"name": "r²SCAN+rVV10", "program": "dft", "known_error": "In our tests on 74 crystals, 83 quadrupole couplings of various elements lay typically 10% from the measured ones, and within 25% four times in five, though small ones can be far off."}, "notes": ["The gradients are for atoms at rest. Vzz is the tensor's principal value of largest size. A coupling is the size of eQVzz/h, for the isotope's tabulated quadrupole moment Q (Stone, IAEA, INDC(NDS)-0833, 2021).", "Spin–orbit coupling is left out, which can move the gradients at and beside In. In our tests it moved some heavy elements' by next to nothing, and Bi's in Bi₂Se₃ by over half.", "We haven't compared a gradient at Ac with measurement, so the known error doesn't cover it.", "The remaining notes are on the crystal's structure and ground state.", "The gap of a halide in r²SCAN+rVV10 is typically 25 to 35% too narrow, by our tests."], "values": {"sites": {"Ca": {"Vzz_1e21_V_per_m2": 0.051, "asymmetry": 0.0, "isotope": "43Ca", "quadrupole_coupling_size_MHz": 0.05, "highest_NQR_line_MHz": 0.011}, "In": {"Vzz_1e21_V_per_m2": 0.92, "asymmetry": 0.0, "isotope": "115In", "quadrupole_coupling_size_MHz": 17.2, "highest_NQR_line_MHz": 2.87}, "Ac": {"Vzz_1e21_V_per_m2": 7.54, "asymmetry": 0.0}, "Br": {"Vzz_1e21_V_per_m2": -7.75, "asymmetry": 0.45, "Vzz_axis": "at 80° to its shortest bond (to Ca)", "isotope": "79Br", "quadrupole_coupling_size_MHz": 57.8, "highest_NQR_line_MHz": 29.9}}}, "structure": {"cell": {"a": 7.686, "c": 13.386}, "sites": [["Ca", "2c", "1/3", "2/3", 0.25], ["In", "2b", 0, 0, 0], ["Ac", "2d", "2/3", "1/3", 0.25], ["Br", "12i", 0.015, 0.3705, 0.1262]], "relaxed_in": "r²SCAN+rVV10", "starting_structure": "a calculated one from the Alexandria database"}, "ground_state": {"method": "r²SCAN+rVV10", "program": "dft", "energy_above_hull_meV_per_atom": 93, "magnetic_order": "none"}, "notes_on_the_results": {"notes": ["By Löwdin's projections, Br's p orbital along the axis of Vzz holds 1.85 electrons, and the two across it 1.77 each on average. These counts move charge from anions to cations, so they compare only between sites with like neighbours, and to about 0.03 electron. In our tests an imbalance of under 0.2 electron followed the gradient poorly."]}, "run_times": {"this_property": ["r²SCAN+rVV10 single point with electric field gradients (18 atoms, 75 k-points): 19 s on 16 vCPUs (Intel Xeon).", "r²SCAN+rVV10 single point (18 atoms, 75 k-points): 23 s on 16 vCPUs (Intel Xeon).", "Together these used 11 vCPU-minutes."]}}